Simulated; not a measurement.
{"formula": "C", "space_group": "P6_3/mmc", "property": "band gap", "method": {"name": "HSE06, without phonons or spin–orbit coupling", "program": "dft", "known_error": "In our tests HSE06 closed several narrow gaps, of up to 0.3 eV, and an optical one of 0.75 eV. A zero can also be false where the real crystal has a lower symmetry."}, "caution": "The crystal's structure or ground state is in some doubt; see the notes after the results.", "values": {"band_gap_eV": 0.0}, "measured": ["Measured: band gap 0.0 eV (graphite, 0 K)."], "structure": {"cell": {"a": 2.455, "c": 6.679}, "sites": [["C", "2b", 0, 0, 0.25], ["C", "2c", "1/3", "2/3", 0.25]], "relaxed_in": "r²SCAN+rVV10", "starting_structure": "a measured one from the Crystallography Open Database"}, "ground_state": {"method": "r²SCAN+rVV10", "program": "dft", "energy_above_hull_meV_per_atom": 0, "band_gap_eV": 0.0, "magnetic_order": "none"}, "notes_on_the_results": {"notes": ["The valence and conduction bands overlap, by at least 0.03 eV.", "The remaining notes are on the crystal's structure and ground state.", "The ground state's bands, in r²SCAN+rVV10, touch or overlap only slightly, and that functional can close a real gap."]}, "run_times": {"this_property": ["HSE06 single point with band energies (4 atoms, 484 k-points, bands at 3 k-points): 12 s on 16 vCPUs (AMD EPYC)."]}}